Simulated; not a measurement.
{"formula": "Lu(SeO3)F", "space_group": "P2_1/m", "property": "electric field gradients and quadrupole couplings", "method": {"name": "r²SCAN", "program": "dft", "known_error": "In our tests on 74 crystals, 83 quadrupole couplings of various elements lay typically 10% from the measured ones, and within 25% four times in five, though small ones can be far off."}, "notes": ["The gradients are for atoms at rest. Vzz is the tensor's principal value of largest size. A coupling is the size of eQVzz/h, for the isotope's tabulated quadrupole moment Q (Stone, IAEA, INDC(NDS)-0833, 2021). A site's number counts its element's sites in the structure's order.", "Spin–orbit coupling is left out, which can move the gradients at and beside Lu. In our tests it moved some heavy elements' by next to nothing, and Bi's in Bi₂Se₃ by over half.", "The remaining notes are on the crystal's structure and ground state.", "The gap in r²SCAN is typically 20 to 30% too narrow, by our tests."], "structure": {"cell": {"a": 4.304, "b": 6.89, "c": 6.485, "beta": 95.08}, "sites": [["Lu", "2e", 0.0382, 0.25, 0.129], ["Se", "2e", 0.8181, 0.25, 0.6472], ["O", "2e", 0.0809, 0.25, 0.4732], ["O", "4f", 0.0499, 0.5725, 0.1796], ["F", "2e", 0.5372, 0.25, 0.1368]], "relaxed_in": "r²SCAN", "starting_structure": "a calculated one from the Materials Project"}, "values": {"sites": {"Lu": {"Vzz_1e21_V_per_m2": 2.68, "asymmetry": 0.51, "isotope": "175Lu", "quadrupole_coupling_size_MHz": 226, "highest_NQR_line_MHz": 47.1}, "Se": {"Vzz_1e21_V_per_m2": -35.4, "asymmetry": 0.16}, "O1": {"Vzz_1e21_V_per_m2": 13.3, "asymmetry": 0.15, "Vzz_axis": "towards a neighbouring Se", "isotope": "17O", "quadrupole_coupling_size_MHz": 8.23, "highest_NQR_line_MHz": 2.46}, "O2": {"Vzz_1e21_V_per_m2": 13.3, "asymmetry": 0.13, "Vzz_axis": "towards a neighbouring Se", "isotope": "17O", "quadrupole_coupling_size_MHz": 8.25, "highest_NQR_line_MHz": 2.47}, "F": {"Vzz_1e21_V_per_m2": 4.58, "asymmetry": 0.22}}}, "ground_state": {"method": "r²SCAN", "program": "dft", "energy_above_hull_meV_per_atom": 2, "magnetic_order": "none"}, "notes_on_the_results": {"notes": ["By Löwdin's projections, O1's p orbital along the axis of Vzz holds 1.41 electrons, and the two across it 1.78 each on average; O2's p orbital along the axis of Vzz holds 1.41 electrons, and the two across it 1.78 each on average. These counts move charge from anions to cations, so they compare only between sites with like neighbours, and to about 0.03 electron. In our tests such counts followed large changes of a gradient, but not always those of about 10%."]}, "run_times": {"this_property": ["r²SCAN single point with electric field gradients (12 atoms, 216 k-points): 24 s on 4 vCPUs (AMD EPYC).", "r²SCAN single point (12 atoms, 216 k-points): 28 s on 4 vCPUs (AMD EPYC).", "Together these used 3.5 vCPU-minutes."]}}